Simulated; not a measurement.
{"material": "amorphous Al₁O₀.₆N₀.₆ on monolayer MoTe₂", "family": "amorphous insulators on monolayer channels", "design": {"channel": "MoTe2", "host": "Al", "guest": "Al", "share": 0.5, "nitrogen": 0.5}, "what": "one periodic stack of amorphous Al₁O₀.₆N₀.₆ and monolayer MoTe₂, with two interfaces", "formula": "Al84Mo12H8N52O52Te24", "method": "A stack is periodic, with one perfect trigonal prismatic sheet of 12 formula units between the two faces of a film of the insulator. The film was melted and quenched alone by the learned potential PET-MAD, with every mass set to 25 u, and four hydrogens on each face, which extra anions balance (two H₂O in an oxide). Restraints kept it within 21 Å, the anions apart, and each hydrogen on an anion near its face. That potential, with D3's dispersion, laid the sheet on the film and set the stack's height. Then r²SCAN+rVV10 relaxed its atoms for up to about eight steps at Γ, and r²SCAN at one other k-point lined up the sheet and the film's middle by the potentials at their atoms. The insulator's edges are medians over 6 cells of the glass alone, which PET-MAD quenched and r²SCAN relaxed. They are from PBE0 with 1/ε∞ of exact exchange, in one snapshot of PET-MAD's zero-point and 300 K vibrations. The sheet is cut from the 2H crystal, as r²SCAN+rVV10 relaxes that. Its edges are the free sheet's in HSE06, each moved as spin–orbit coupling moves r²SCAN's. The code is our DFT code, but for the crystal, the spin–orbit shifts and the glass's ε∞, which are VASP's.", "check_against_measurements": {"summary": "This method failed its check, against 20 barriers for holes by photoemission on MoS₂ and WS₂ of one or more layers. A change of insulator was 1.31 eV off (root mean square), where 0.5 was allowed and predicting no change gives 1.28. The values were 1.0 eV off, and the worst, one each of TiO₂ and ZnO, 2.5 eV. Three changes of channel on silica were 0.95 eV off, against 0.57. Six conduction edges by internal photoemission were from 0.4 eV too low to 1.4 eV too high. These figures are from before hydrogen was tethered to the anions in the melt. The channel's gap, which the barrier for electrons subtracts, is unchecked, as are the density, the permittivity and the bonds.", "properties": {}}, "caveats": ["The barriers rest on the dipoles of the film's faces, which the potential and the assumed amount of hydrogen set, and the standard errors leave that out. The potential feels no long-range field, and nothing keeps a film unpolarised. So a stack's barriers are for the film's middle, between faces whose own can differ by 2 eV. An insulator that is grown on a sheet may meet it quite differently, and its screening of the sheet's gap isn't included.", "A stack has a gap if r²SCAN gives it over 0.3 eV at its one k-point. The others are averaged in, and the mean is unsound if they are the majority.", "By our own rule, a cell is partly crystallised if its cations' strongest Bragg peak is over half a perfect crystal's. Glassy ones have 0.15 to 0.4 of it, and some lie between.", "The hybrid's gaps of these glasses can miss those of real films by about 2 eV either way. Silica's is 9.9 eV against a measured 8.9 (Afanas'ev and Stesmans, 2000).", "The quick quench leaves defects in some films, such as molecules of water, or silicon with under four anions."], "this_stack": {"electron_barrier_ev": 1.616, "hole_barrier_ev": 1.706, "r2scan_gap_at_one_k_point_ev": 1.19}, "mean_of_all_stacks": {"electron_barrier_ev": 1.166, "hole_barrier_ev": 2.157, "percent_with_a_gap": 100.0}, "partly_crystallised": false, "strongest_bragg_peak_of_the_cations": 0.191, "closest_pair_across_without_hydrogen": {"atoms": "Te–Al", "angstrom": 2.67}, "hydrogens_on_no_anion": 0, "oxygens_with_two_or_more_hydrogens": 0, "quench_ps": 14.4, "structure_from_learned_potential": {"lattice_angstrom": [[12.271, 0.0, 0.0], [-6.135, 10.627, 0.0], [0.0, 0.0, 26.836]], "sites_fractional": [["Mo", 0.2152, 0.7142, 0.065], ["Te", 0.8792, 0.3814, 0.9965], ["Te", 0.88, 0.3804, 0.1306], ["Mo", 0.3791, 0.0474, 0.0642], ["Te", 0.0493, 0.7143, 0.999], ["Te", 0.0466, 0.7146, 0.1311], ["Mo", 0.2112, 0.2113, 0.0614], ["Te", 0.8805, 0.8792, 0.9956], ["Te", 0.8798, 0.8809, 0.1284], ["Mo", 0.3777, 0.549, 0.0628], ["Te", 0.0455, 0.2148, 0.9947], ["Te", 0.0461, 0.2123, 0.1286], ["Mo", 0.5454, 0.8811, 0.0626], ["Te", 0.2117, 0.5488, 0.9961], ["Te", 0.2133, 0.5457, 0.1313], ["Mo", 0.5494, 0.3825, 0.0633], ["Te", 0.2136, 0.0451, 0.9954], ["Te", 0.2128, 0.049, 0.1306], ["Mo", 0.7121, 0.7127, 0.0623], ["Te", 0.3824, 0.3844, 0.998], ["Te", 0.3777, 0.379, 0.1285], ["Mo", 0.8796, 0.0471, 0.0617], ["Te", 0.5456, 0.7145, 0.9953], ["Te", 0.5435, 0.7126, 0.1282], ["Mo", 0.7134, 0.2144, 0.0637], ["Te", 0.378, 0.8805, 0.9966], ["Te", 0.3816, 0.882, 0.1316], ["Mo", 0.8791, 0.5473, 0.064], ["Te", 0.5466, 0.2138, 0.9976], ["Te", 0.5467, 0.2149, 0.1309], ["Mo", 0.0485, 0.8821, 0.0636], ["Te", 0.7155, 0.5475, 0.9955], ["Te", 0.7123, 0.5482, 0.1304], ["Mo", 0.0466, 0.3813, 0.0631], ["Te", 0.7117, 0.0478, 0.9957], ["Te", 0.7137, 0.0458, 0.129], ["O", 0.1463, 0.0298, 0.5505], ["N", 0.5339, 0.1188, 0.4567], ["Al", 0.2366, 0.5486, 0.3773], ["Al", 0.6983, 0.3783, 0.6733], ["Al", 0.4395, 0.9741, 0.2866], ["N", 0.8757, 0.7765, 0.6014], ["Al", 0.251, 0.1141, 0.406], ["Al", 0.8139, 0.6068, 0.7066], ["Al", 0.8888, 0.2598, 0.3748], ["N", 0.203, 0.2826, 0.5985], ["Al", 0.7181, 0.7652, 0.6234], ["O", 0.9268, 0.4231, 0.3858], ["N", 0.4034, 0.6585, 0.3771], ["Al", 0.5815, 0.0633, 0.3995], ["Al", 0.233, 0.0949, 0.7539], ["N", 0.2517, 0.8385, 0.6224], ["N", 0.301, 0.4133, 0.5022], ["O", 0.8201, 0.295, 0.3099], ["O", 0.5924, 0.367, 0.478], ["O", 0.2404, 0.5414, 0.7742], ["Al", 0.3578, 0.8679, 0.5644], ["Al", 0.4038, 0.6332, 0.6317], ["Al", 0.2376, 0.2638, 0.4721], ["N", 0.4412, 0.7906, 0.6066], ["Al", 0.8532, 0.2916, 0.4902], ["O", 0.5303, 0.7492, 0.2818], ["Al", 0.8013, 0.8767, 0.3744], ["N", 0.5336, 0.0867, 0.3388], ["O", 0.911, 0.0013, 0.4218], ["O", 0.0443, 0.4128, 0.7237], ["Al", 0.1475, 0.2161, 0.344], ["Al", 0.6145, 0.5266, 0.8225], ["O", 0.2683, 0.2324, 0.7135], ["Al", 0.3278, 0.4882, 0.8075], ["Al", 0.6635, 0.1046, 0.6722], ["Al", 0.9436, 0.2476, 0.7104], ["N", 0.3203, 0.1751, 0.4755], ["O", 0.7083, 0.6281, 0.2527], ["O", 0.1228, 0.1034, 0.794], ["N", 0.1451, 0.9478, 0.4194], ["N", 0.3316, 0.8086, 0.2962], ["N", 0.8486, 0.9124, 0.7783], ["O", 0.7368, 0.1132, 0.3737], ["Al", 0.4017, 0.0369, 0.7247], ["Al", 0.5181, 0.1192, 0.8109], ["O", 0.6848, 0.211, 0.7925], ["O", 0.6533, 0.8041, 0.5702], ["N", 0.222, 0.5461, 0.6484], ["Al", 0.083, 0.7835, 0.7434], ["Al", 0.6889, 0.8453, 0.8156], ["Al", 0.9766, 0.9006, 0.5562], ["Al", 0.7472, 0.9081, 0.7252], ["N", 0.7405, 0.5377, 0.6448], ["Al", 0.9613, 0.07, 0.7966], ["N", 0.5252, 0.5384, 0.3138], ["O", 0.7004, 0.8137, 0.2209], ["Al", 0.1606, 0.2103, 0.847], ["Al", 0.8435, 0.7611, 0.7916], ["O", 0.0883, 0.791, 0.3241], ["Al", 0.7578, 0.1132, 0.7901], ["Al", 0.1629, 0.6539, 0.6123], ["N", 0.2936, 0.2489, 0.8824], ["N", 0.6486, 0.7766, 0.4003], ["Al", 0.6669, 0.8922, 0.2691], ["Al", 0.2223, 0.9645, 0.6562], ["O", 0.997, 0.1048, 0.8637], ["O", 0.4391, 0.1275, 0.5577], ["N", 0.5555, 0.6297, 0.661], ["Al", 0.69, 0.1413, 0.3128], ["Al", 0.4757, 0.2289, 0.4458], ["Al", 0.9731, 0.5049, 0.7384], ["Al", 0.9769, 0.906, 0.4378], ["N", 0.2225, 0.9436, 0.729], ["O", 0.1752, 0.5098, 0.4413], ["Al", 0.0101, 0.4888, 0.5532], ["N", 0.5002, 0.9876, 0.6891], ["O", 0.9326, 0.6082, 0.8978], ["Al", 0.3562, 0.3948, 0.5669], ["N", 0.9128, 0.8165, 0.3775], ["O", 0.9577, 0.7554, 0.6979], ["O", 0.779, 0.5891, 0.4346], ["Al", 0.6677, 0.5161, 0.3021], ["Al", 0.4284, 0.3274, 0.7393], ["N", 0.1017, 0.0095, 0.6532], ["Al", 0.0581, 0.3844, 0.7931], ["Al", 0.5375, 0.6731, 0.5359], ["Al", 0.0782, 0.9124, 0.3539], ["Al", 0.8841, 0.6487, 0.4869], ["O", 0.4925, 0.9041, 0.4231], ["O", 0.4177, 0.5594, 0.5781], ["N", 0.0126, 0.6678, 0.4416], ["O", 0.0772, 0.1811, 0.4925], ["Al", 0.097, 0.148, 0.5553], ["O", 0.9749, 0.3464, 0.588], ["N", 0.2589, 0.5293, 0.3057], ["N", 0.9309, 0.2008, 0.7779], ["Al", 0.2909, 0.0578, 0.5226], ["Al", 0.617, 0.4513, 0.5372], ["O", 0.705, 0.9904, 0.8335], ["Al", 0.9601, 0.6874, 0.2835], ["Al", 0.5049, 0.8817, 0.7425], ["Al", 0.1574, 0.1776, 0.6604], ["Al", 0.3866, 0.8468, 0.6583], ["N", 0.4926, 0.1473, 0.8724], ["Al", 0.5676, 0.6352, 0.7322], ["N", 0.968, 0.8232, 0.4966], ["Al", 0.5704, 0.4879, 0.6434], ["O", 0.5282, 0.4147, 0.87], ["Al", 0.2624, 0.5493, 0.4993], ["Al", 0.9192, 0.585, 0.8344], ["Al", 0.581, 0.1358, 0.5252], ["Al", 0.389, 0.7058, 0.312], ["O", 0.9437, 0.0299, 0.5731], ["N", 0.3965, 0.0885, 0.2664], ["Al", 0.1262, 0.8282, 0.4662], ["Al", 0.6243, 0.5105, 0.448], ["N", 0.4132, 0.1839, 0.7769], ["N", 0.999, 0.5943, 0.5969], ["Al", 0.6008, 0.9198, 0.5816], ["O", 0.5425, 0.372, 0.6918], ["Al", 0.0427, 0.5381, 0.4285], ["N", 0.8126, 0.9016, 0.6658], ["Al", 0.7743, 0.379, 0.789], ["O", 0.7248, 0.6527, 0.7447], ["Al", 0.2218, 0.5976, 0.7164], ["Al", 0.0016, 0.1683, 0.4286], ["N", 0.9493, 0.4571, 0.8063], ["O", 0.7397, 0.4854, 0.8205], ["N", 0.6325, 0.0198, 0.2629], ["N", 0.585, 0.5683, 0.5059], ["N", 0.0197, 0.2378, 0.3623], ["N", 0.0279, 0.5792, 0.2785], ["N", 0.8314, 0.568, 0.3275], ["N", 0.8091, 0.4563, 0.7253], ["Al", 0.5666, 0.6405, 0.249], ["O", 0.7898, 0.5499, 0.5378], ["O", 0.7073, 0.0319, 0.7306], ["Al", 0.4272, 0.2428, 0.8578], ["Al", 0.5053, 0.7687, 0.4258], ["Al", 0.4351, 0.9475, 0.4749], ["O", 0.5687, 0.3539, 0.3131], ["O", 0.9527, 0.8022, 0.2495], ["Al", 0.4684, 0.1855, 0.3211], ["Al", 0.9497, 0.8712, 0.6599], ["N", 0.7288, 0.0601, 0.6152], ["Al", 0.1726, 0.7109, 0.3164], ["N", 0.6406, 0.238, 0.6353], ["N", 0.5189, 0.9624, 0.5347], ["O", 0.1882, 0.2226, 0.4103], ["N", 0.7043, 0.704, 0.8394], ["O", 0.1818, 0.5817, 0.5472], ["N", 0.4334, 0.6717, 0.484], ["Al", 0.8929, 0.6607, 0.3875], ["Al", 0.4847, 0.2144, 0.6154], ["O", 0.3835, 0.5343, 0.868], ["O", 0.1456, 0.0712, 0.3388], ["N", 0.0157, 0.2004, 0.6626], ["N", 0.9712, 0.7263, 0.796], ["O", 0.7911, 0.8922, 0.306], ["N", 0.4911, 0.481, 0.4096], ["Al", 0.1082, 0.3606, 0.625], ["Al", 0.4402, 0.5233, 0.4668], ["N", 0.4701, 0.4836, 0.7727], ["N", 0.2762, 0.8949, 0.5048], ["Al", 0.7887, 0.2396, 0.6024], ["Al", 0.5372, 0.6282, 0.3695], ["Al", 0.8656, 0.619, 0.5974], ["O", 0.8949, 0.2243, 0.4444], ["Al", 0.8752, 0.0543, 0.629], ["N", 0.4971, 0.3748, 0.5891], ["N", 0.7421, 0.2475, 0.5377], ["O", 0.4239, 0.5236, 0.2246], ["O", 0.1466, 0.6231, 0.3715], ["Al", 0.8976, 0.4579, 0.3228], ["Al", 0.4475, 0.3736, 0.3533], ["Al", 0.8141, 0.7982, 0.2559], ["O", 0.4595, 0.9753, 0.7807], ["O", 0.1702, 0.3473, 0.8212], ["Al", 0.3942, 0.4154, 0.8957], ["O", 0.8196, 0.2468, 0.6787], ["N", 0.5902, 0.7898, 0.7562], ["O", 0.363, 0.7498, 0.7119], ["O", 0.1066, 0.6525, 0.7245], ["N", 0.4106, 0.2175, 0.3808], ["O", 0.3732, 0.1077, 0.6604], ["O", 0.2988, 0.3229, 0.3171], ["Al", 0.359, 0.4645, 0.2831], ["O", 0.9628, 0.4516, 0.4904], ["H", 0.3355, 0.0855, 0.2405], ["H", 0.6519, 0.0539, 0.2273], ["H", 0.0446, 0.5492, 0.2457], ["H", 0.1835, 0.5025, 0.2829], ["H", 0.981, 0.696, 0.9057], ["H", 0.7283, 0.7113, 0.8763], ["H", 0.9449, 0.1223, 0.8851], ["H", 0.5388, 0.1461, 0.9032]]}, "structure_after_r2scan": {"lattice_angstrom": [[12.271, 0.0, 0.0], [-6.135, 10.627, 0.0], [0.0, 0.0, 26.836]], "sites_fractional": [["Mo", 0.2044, 0.7663, 0.0603], ["Te", 0.8704, 0.4347, 0.9935], ["Te", 0.8725, 0.4349, 0.1262], ["Mo", 0.37, 0.1044, 0.0608], ["Te", 0.0395, 0.7717, 0.9951], ["Te", 0.0399, 0.768, 0.1281], ["Mo", 0.1986, 0.2596, 0.0579], ["Te", 0.8713, 0.9335, 0.9943], ["Te", 0.87, 0.9361, 0.1259], ["Mo", 0.3694, 0.6079, 0.0586], ["Te", 0.0367, 0.2681, 0.9911], ["Te", 0.0386, 0.2679, 0.126], ["Mo", 0.5406, 0.9363, 0.0594], ["Te", 0.203, 0.6037, 0.9909], ["Te", 0.2047, 0.6013, 0.1278], ["Mo", 0.5443, 0.4368, 0.0595], ["Te", 0.2021, 0.0952, 0.9922], ["Te", 0.2048, 0.1033, 0.1288], ["Mo", 0.7003, 0.7652, 0.0601], ["Te", 0.3728, 0.4369, 0.9968], ["Te", 0.3683, 0.4329, 0.1229], ["Mo", 0.8705, 0.1044, 0.059], ["Te", 0.5392, 0.7708, 0.9914], ["Te", 0.5342, 0.7676, 0.1269], ["Mo", 0.7026, 0.2665, 0.06], ["Te", 0.3712, 0.9364, 0.9939], ["Te", 0.3729, 0.936, 0.1268], ["Mo", 0.872, 0.6035, 0.0603], ["Te", 0.5365, 0.2686, 0.993], ["Te", 0.5388, 0.2702, 0.1281], ["Mo", 0.0409, 0.9363, 0.0616], ["Te", 0.7087, 0.6041, 0.9922], ["Te", 0.7048, 0.6016, 0.1274], ["Mo", 0.0415, 0.4363, 0.0591], ["Te", 0.7042, 0.103, 0.9916], ["Te", 0.7053, 0.1024, 0.1266], ["O", 0.1469, 0.0179, 0.5514], ["N", 0.5345, 0.107, 0.4569], ["Al", 0.2338, 0.5342, 0.3771], ["Al", 0.6987, 0.3676, 0.6736], ["Al", 0.438, 0.9611, 0.2863], ["N", 0.8772, 0.7668, 0.6021], ["Al", 0.2504, 0.1019, 0.406], ["Al", 0.8152, 0.5972, 0.7069], ["Al", 0.8882, 0.247, 0.3748], ["N", 0.2039, 0.2716, 0.5991], ["Al", 0.7199, 0.7554, 0.6241], ["O", 0.923, 0.4088, 0.3861], ["N", 0.401, 0.6447, 0.3779], ["Al", 0.5817, 0.0511, 0.3999], ["Al", 0.2357, 0.0833, 0.7517], ["N", 0.253, 0.8267, 0.6229], ["N", 0.2999, 0.4023, 0.5024], ["O", 0.8181, 0.2824, 0.3091], ["O", 0.594, 0.3559, 0.4777], ["O", 0.2391, 0.5273, 0.7731], ["Al", 0.3585, 0.8553, 0.5648], ["Al", 0.4055, 0.6229, 0.6321], ["Al", 0.2374, 0.2518, 0.4725], ["N", 0.443, 0.7808, 0.6078], ["Al", 0.8527, 0.2792, 0.4905], ["O", 0.5315, 0.7375, 0.2845], ["Al", 0.8003, 0.8647, 0.3749], ["N", 0.5311, 0.0722, 0.3393], ["O", 0.9102, 0.9894, 0.4226], ["O", 0.0439, 0.4014, 0.7236], ["Al", 0.1468, 0.2039, 0.3443], ["Al", 0.6195, 0.5217, 0.826], ["O", 0.2702, 0.225, 0.7136], ["Al", 0.3316, 0.4802, 0.8062], ["Al", 0.6662, 0.0948, 0.6733], ["Al", 0.9422, 0.2354, 0.711], ["N", 0.3208, 0.1639, 0.4758], ["O", 0.7094, 0.6167, 0.2553], ["O", 0.1335, 0.0957, 0.796], ["N", 0.1445, 0.9359, 0.4199], ["N", 0.3298, 0.7956, 0.2966], ["N", 0.8543, 0.9075, 0.7797], ["O", 0.7363, 0.1018, 0.3737], ["Al", 0.4055, 0.0299, 0.7241], ["Al", 0.5129, 0.1155, 0.8103], ["O", 0.6853, 0.2029, 0.794], ["O", 0.6541, 0.7923, 0.5706], ["N", 0.2233, 0.5345, 0.6485], ["Al", 0.0847, 0.7723, 0.7433], ["Al", 0.6946, 0.8409, 0.8167], ["Al", 0.976, 0.889, 0.5561], ["Al", 0.7523, 0.9039, 0.7263], ["N", 0.7418, 0.5277, 0.6451], ["Al", 0.9705, 0.0658, 0.7985], ["N", 0.5237, 0.5243, 0.3146], ["O", 0.6969, 0.7973, 0.2214], ["Al", 0.1757, 0.2052, 0.8485], ["Al", 0.8483, 0.7547, 0.7923], ["O", 0.0856, 0.7771, 0.3251], ["Al", 0.7615, 0.1077, 0.7913], ["Al", 0.1638, 0.6421, 0.6127], ["N", 0.3074, 0.2593, 0.8885], ["N", 0.6473, 0.7637, 0.4004], ["Al", 0.6658, 0.8798, 0.2693], ["Al", 0.2226, 0.9518, 0.6564], ["O", 0.0112, 0.1036, 0.8653], ["O", 0.4402, 0.117, 0.5574], ["N", 0.5567, 0.6198, 0.6622], ["Al", 0.6878, 0.1289, 0.3127], ["Al", 0.476, 0.2173, 0.4459], ["Al", 0.9719, 0.4923, 0.7384], ["Al", 0.9766, 0.8945, 0.4382], ["N", 0.2247, 0.9302, 0.7285], ["O", 0.1743, 0.4986, 0.4415], ["Al", 0.0105, 0.4777, 0.5533], ["N", 0.504, 0.9754, 0.6915], ["O", 0.95, 0.6024, 0.8981], ["Al", 0.3569, 0.3845, 0.5668], ["N", 0.9126, 0.8055, 0.3777], ["O", 0.9596, 0.7446, 0.6978], ["O", 0.7786, 0.5799, 0.4346], ["Al", 0.6667, 0.5029, 0.3035], ["Al", 0.4321, 0.3158, 0.7395], ["N", 0.1035, 0.0001, 0.6557], ["Al", 0.0626, 0.3748, 0.7931], ["Al", 0.5382, 0.6616, 0.5361], ["Al", 0.078, 0.9004, 0.3543], ["Al", 0.8838, 0.6368, 0.4869], ["O", 0.4928, 0.8922, 0.4237], ["O", 0.4195, 0.5485, 0.5789], ["N", 0.0119, 0.6555, 0.4418], ["O", 0.0773, 0.1693, 0.4932], ["Al", 0.0976, 0.1364, 0.5558], ["O", 0.9764, 0.3354, 0.5877], ["N", 0.2586, 0.517, 0.3061], ["N", 0.9368, 0.1947, 0.7796], ["Al", 0.2912, 0.0457, 0.5228], ["Al", 0.6181, 0.4395, 0.537], ["O", 0.7099, 0.9849, 0.8346], ["Al", 0.9578, 0.6757, 0.2836], ["Al", 0.4986, 0.8677, 0.7459], ["Al", 0.1584, 0.1679, 0.661], ["Al", 0.3885, 0.8365, 0.6596], ["N", 0.5041, 0.149, 0.8749], ["Al", 0.5727, 0.6282, 0.7334], ["N", 0.9684, 0.8111, 0.4969], ["Al", 0.5716, 0.4779, 0.6433], ["O", 0.5416, 0.43, 0.8808], ["Al", 0.2618, 0.5383, 0.4992], ["Al", 0.9254, 0.5766, 0.835], ["Al", 0.5811, 0.1236, 0.5255], ["Al", 0.3878, 0.6935, 0.3129], ["O", 0.9445, 0.0185, 0.5738], ["N", 0.3965, 0.0768, 0.266], ["Al", 0.126, 0.8159, 0.4665], ["Al", 0.6241, 0.4993, 0.4481], ["N", 0.418, 0.1661, 0.7682], ["N", 1.0, 0.5832, 0.5974], ["Al", 0.6019, 0.9085, 0.582], ["O", 0.5443, 0.3639, 0.6916], ["Al", 0.0409, 0.5252, 0.4283], ["N", 0.814, 0.8916, 0.6668], ["Al", 0.7749, 0.3703, 0.7902], ["O", 0.7297, 0.6476, 0.7452], ["Al", 0.2195, 0.5846, 0.7158], ["Al", 0.0022, 0.1567, 0.4285], ["N", 0.9502, 0.4464, 0.8063], ["O", 0.7406, 0.4753, 0.8232], ["N", 0.6289, 0.006, 0.2627], ["N", 0.5839, 0.5554, 0.5062], ["N", 0.0192, 0.2257, 0.3623], ["N", 0.0248, 0.5672, 0.2778], ["N", 0.8306, 0.5557, 0.3284], ["N", 0.8077, 0.4458, 0.7263], ["Al", 0.5685, 0.6304, 0.2505], ["O", 0.7905, 0.5396, 0.5382], ["O", 0.7221, 0.0335, 0.7303], ["Al", 0.4534, 0.2591, 0.8831], ["Al", 0.5043, 0.756, 0.4261], ["Al", 0.435, 0.9357, 0.4752], ["O", 0.5681, 0.3407, 0.3137], ["O", 0.9527, 0.7917, 0.2495], ["Al", 0.4667, 0.1719, 0.3214], ["Al", 0.9512, 0.8615, 0.6606], ["N", 0.7296, 0.0491, 0.6157], ["Al", 0.1699, 0.6973, 0.3161], ["N", 0.6397, 0.2261, 0.6362], ["N", 0.5188, 0.9502, 0.5351], ["O", 0.1868, 0.2102, 0.4109], ["N", 0.7105, 0.6997, 0.8407], ["O", 0.1826, 0.5712, 0.5477], ["N", 0.4332, 0.6602, 0.4847], ["Al", 0.8939, 0.6498, 0.3877], ["Al", 0.4847, 0.203, 0.6152], ["O", 0.388, 0.5419, 0.8648], ["O", 0.1462, 0.0594, 0.3394], ["N", 0.0158, 0.1891, 0.6633], ["N", 0.9728, 0.7156, 0.7959], ["O", 0.7913, 0.8818, 0.3062], ["N", 0.4899, 0.4683, 0.4099], ["Al", 0.1077, 0.349, 0.6252], ["Al", 0.4394, 0.5117, 0.467], ["N", 0.4761, 0.4744, 0.7746], ["N", 0.2765, 0.883, 0.5054], ["Al", 0.7892, 0.2289, 0.6031], ["Al", 0.5353, 0.6156, 0.3699], ["Al", 0.8672, 0.6091, 0.5978], ["O", 0.8959, 0.2128, 0.4448], ["Al", 0.8757, 0.0437, 0.6294], ["N", 0.4975, 0.3637, 0.589], ["N", 0.7421, 0.2361, 0.5385], ["O", 0.4261, 0.5156, 0.2255], ["O", 0.1425, 0.6075, 0.3709], ["Al", 0.8958, 0.445, 0.3227], ["Al", 0.4471, 0.361, 0.3537], ["Al", 0.8139, 0.787, 0.2568], ["O", 0.4622, 0.9668, 0.7839], ["O", 0.1779, 0.3383, 0.8216], ["Al", 0.3988, 0.431, 0.898], ["O", 0.8233, 0.2403, 0.6771], ["N", 0.5944, 0.7847, 0.7572], ["O", 0.3608, 0.7377, 0.7133], ["O", 0.1053, 0.6397, 0.7243], ["N", 0.4101, 0.205, 0.3813], ["O", 0.3733, 0.0939, 0.6591], ["O", 0.2981, 0.3105, 0.3173], ["Al", 0.3595, 0.4528, 0.2835], ["O", 0.962, 0.4394, 0.4908], ["H", 0.3322, 0.0729, 0.2416], ["H", 0.6499, 0.0408, 0.2273], ["H", 0.0422, 0.5375, 0.2451], ["H", 0.1844, 0.4899, 0.2826], ["H", 0.0027, 0.6904, 0.9053], ["H", 0.7342, 0.7084, 0.8777], ["H", 0.9625, 0.1244, 0.8874], ["H", 0.5623, 0.1404, 0.8993]]}, "definitions": "The barrier for holes is the channel's valence edge less the insulator's, and that for electrons is the insulator's conduction edge less the channel's. By our own rule, the glass's valence edge passes over one filled level for every 20 anions, which in oxides usually puts it 0.2 to 0.7 eV under the highest, and with nitrogen can put it further. Its conduction edge passes over up to as many empty levels that are spread over fewer than ten atoms.", "run_times": ["r²SCAN and HSE06 on the channel in our DFT code, 2 runs (3 to 12 atoms): 17 to 235 s each on 16 vCPUs (AMD EPYC, Intel Xeon).", "melt, quench and vibrations of the glass with PET-MAD, 6 runs (132 atoms): 2,852 to 2,933 s each on 4 vCPUs (AMD EPYC).", "r²SCAN relaxation of the glass in our DFT code, 6 runs (132 atoms): 133 to 817 s each on 16 vCPUs (AMD EPYC, Intel Xeon).", "levels of the glass in our DFT code, once with HSE06 and twice with dielectric-dependent PBE0, 6 runs (132 atoms): 118 to 254 s each on 16 vCPUs (AMD EPYC, Intel Xeon).", "melt and quench of the film with PET-MAD, 16 runs (196 atoms): 1,277 to 6,641 s each on 4 vCPUs (AMD EPYC, Intel Xeon).", "relaxation of the sheet on the film with PET-MAD and D3, 16 runs (232 atoms): 444 to 1,303 s each on 4 vCPUs (AMD EPYC).", "r²SCAN+rVV10 relaxation of the stack in our DFT code, 16 runs (232 atoms): 84 to 193 s each on 16 vCPUs (AMD EPYC, Intel Xeon)."]}